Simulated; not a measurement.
{"formula": "V2AuAl", "space_group": "I4/mmm", "property": "magnetic ground state among collinear orders", "method": {"name": "r²SCAN", "program": "dft", "known_error": "On metals of V to Ni other than oxides and halides in our tests, it told rightly whether a magnet has a net moment or is an antiferromagnet in 82 of 96, made strong magnets' net moments 14% too large on average, and gave moments to 13 of 22 that have no magnetic order. Its competing phases and elements may have used any of our builds. Put on one zero, their energies agreed within 0.13 meV per atom in nine of ten, but about one magnetic run in fifty ended in another state."}, "notes": ["The moments are spins alone, and a site's is that within a sphere whose radius is about 0.4 of its atom's shortest bond.", "The values with spin–orbit coupling rest on a further run, with no atom moved and the spins started along c. All the others leave it out.", "Plain r²SCAN's moments in the antiferromagnetic metals that we tested were about right where the measured ones are large, but 1 to 2 μB too high where those are about 2 μB or less. Plain r²SCAN also gives moments, small or large, to many metals that have no magnetic order.", "r²SCAN's large moments on V made several metals' volumes over 5% too large in our tests."], "caution": "Some of these results are doubtful; see the notes after them.", "structure": {"cell": {"a": 3.728, "c": 8.557}, "sites": [["V", "4d", 0, 0.5, 0.25], ["Au", "2a", 0, 0, 0], ["Al", "2b", 0, 0, 0.5]], "relaxed_in": "r²SCAN", "starting_structure": "a calculated one from the Alexandria database"}, "values": {"magnetic_order": "antiferromagnetic", "kind_of_order_is_decided_in_this_method": true, "net_moment_μB_per_formula_unit": 0.0, "site_moments_μB": {"V": [1.57, -1.57]}, "with_spin_orbit": {"sizes_of_spin_moments_μB": {"V": 1.55}}, "without_it_on_the_same_k_points": {"sizes_of_spin_moments_μB": {"V": 1.56}}, "list_of_orders": [{"order": "the ground state's order (spins opposed in all of the V–V pairs at 2.64 Å and all at 4.28 Å)", "energy_meV_per_magnetic_atom": -174}, {"order": "spins opposed in all of the V–V pairs at 2.64 Å and none at 4.28 Å", "energy_meV_per_magnetic_atom": -150}, {"order": "spins opposed in half of the V–V pairs at 2.64 Å and none at 4.28 Å (1.1 μB on V)", "energy_meV_per_magnetic_atom": -42}, {"order": "spins opposed in half of the V–V pairs at 2.64 Å and all at 4.28 Å (1.0 μB on V)", "energy_meV_per_magnetic_atom": -38}, {"order": "no moments", "energy_meV_per_magnetic_atom": 0}]}, "ground_state": {"method": "r²SCAN", "program": "dft", "energy_above_hull_meV_per_atom": 0}, "notes_on_the_results": {"notes": ["By their coarse meshes of k-points, the list's energies can be several meV off.", "The crystal's relaxation began in space group Immm with 4 atoms in the primitive cell, and ended within 0.03 Å of the higher symmetry of space group I4/mmm.", "Spins are opposed in all of the V–V pairs at 2.64 Å and in none at 3.73 Å. The spins form alternating (101) layers, 1.7 Å apart.", "This is the lowest state found from 17 collinear starts. The list's distances and energies, per V, are from rougher runs with fewer k-points, on one structure close to the final one. With the two compared states relaxed and with the full k-points, this state lies 153 meV per V below the state without moments."]}}